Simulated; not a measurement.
{"formula": "PtBi", "space_group": "P6_3/mmc", "property": "dilute substitutional solute", "of": {"solute": "Cu"}, "method": {"name": "r²SCAN supercell, relaxed in a fixed cell and corrected for its strain", "program": "dft", "known_error": "In pure non-magnetic metals, plain r²SCAN missed 22 measured heats of solution by 0.13 eV on average and up to 0.5, 32 changes of volume by 0.6 Å³ and up to 3.8, with transition metals' the worst, and 18 bindings with a vacancy by 0.07 eV and up to 0.2, and all three heats at saturation were 0.3 to 0.7 eV too high; no compound was checked."}, "notes": ["One atom of Cu took the place of one of Pt or Bi in a supercell of 48 atoms that repeats every 10.4 Å, and the atoms were relaxed in the fixed cell. Each of two unlike sites was calculated.", "The values leave out spin–orbit coupling."], "caution": "The crystal's structure or ground state is in some doubt; see the notes after the results.", "values": {"replaces": "Pt", "heat_of_solution_from_its_element_eV": 0.46, "chemical_potential_of_the_replaced_atom_for_that_heat_from_its_element_eV": -0.28, "heat_of_solution_at_saturation_eV": 0.58, "change_of_volume_Å3_per_solute_atom": -2.9}, "structure": {"cell": {"a": 4.381, "c": 5.539}, "sites": [["Pt", "2a", 0, 0, 0], ["Bi", "2c", "1/3", "2/3", 0.25]], "relaxed_in": "r²SCAN", "starting_structure": "a measured one from the Crystallography Open Database"}, "ground_state": {"method": "r²SCAN", "program": "dft", "energy_above_hull_meV_per_atom": 0, "magnetic_order": "none"}, "notes_on_the_results": {"notes": ["Its heat of solution on Pt is 0.46 eV, counted from fcc Cu (space group Fm-3m). That is for the growth of the host that favours the solute most, with a chemical potential, counted from the element at 0 K, of −0.28 eV for Pt, in equilibrium with solid PtBi₂ from the Materials Project. The heat would be 0.57 eV on Bi, in the growth that favours each. So those differences needn't be site preferences. The Cu prefers the site of Pt to that of Bi by 0.39 eV where the host is grown poorest in Pt, and the site of Bi to that of Pt by 0.18 eV where it is poorest in Bi. At saturation the heat on Pt is 0.58 eV, with chemical potentials, counted from the elements at 0 K, of −0.12 eV for Cu and −0.28 eV for Pt, in equilibrium with solid PtBi₂ from the Materials Project and solid PtCu₃ from the Materials Project. The higher the heat at saturation, the less dissolves.", "With the Cu on Pt, relaxing moves the nearest atoms: 2 Pt by 0.13 Å inwards; 6 Bi by 0.02 Å outwards. The Cu stays on the site, and as nearest neighbours has 2 Pt at 2.64 Å and 6 Bi at 2.90 Å. By the cell's stress and the host's bulk modulus, each atom of Cu would shrink the crystal by 2.9 Å³, or 12% of a mean atom's volume. The Cu has next to no moment.", "On Bi the Cu would change the volume by −13.9 Å³, and has 6 Pt at 2.75 Å.", "No site between the atoms was calculated. Each cell was relaxed again after the Cu had been pushed 0.3 Å off its place, so that no symmetry could hold it. That gained no more than 0.02 eV. A lower form may still have been missed. Zero-point motion and the entropy of vibrations are left out.", "The remaining notes are on the crystal's structure and ground state.", "Learned potentials relaxed some other structures of this formula and put them higher, and DFT didn't calculate them, so one may still be lower."]}, "run_times": {"this_property": ["Choice of a supercell: 4 s on 16 vCPUs (AMD EPYC).", "r²SCAN single point, 3 runs (4 atoms, 1,536 k-points): 11 to 13 s each on 4 vCPUs, summing to 36 s.", "r²SCAN single point, 4 runs (48 atoms): from 41 s (3×3×3 k-mesh, spin-polarised) to 76 s (128 k-points) on 16 vCPUs (AMD EPYC), summing to 3.8 min.", "r²SCAN relaxation in a fixed cell, 6 runs (48 atoms, 3×3×3 k-mesh): from 25 s (3 steps) to 2.0 min (5 steps) on 16 vCPUs (AMD EPYC), summing to 6.5 min.", "Together these used 2.8 vCPU-hours.", "Its runs, timed or not, include those on the perfect crystal, but not any shared ones behind its elements' energies and its competing phases."]}}